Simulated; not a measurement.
{"formula": "Y2Pt2Zn", "space_group": "Immm", "property": "electric field gradients and quadrupole couplings", "method": {"name": "r²SCAN", "program": "dft", "known_error": "These runs use's own PAW data, which differ from the ground state's."}, "notes": ["The gradients are for atoms at rest. Vzz is the tensor's principal value of largest size. A coupling is the size of eQVzz/h, for the isotope's tabulated quadrupole moment Q (Stone, IAEA, INDC(NDS)-0833, 2021).", "Spin–orbit coupling is left out, which can move the gradients at and beside Pt. In our tests it moved some heavy elements' by next to nothing, and Bi's in Bi₂Se₃ by over half.", "We haven't compared a gradient at Pt with measurement, so the known error doesn't cover it."], "caution": "Some of these results are doubtful; see the notes after them.", "values": {"sites": {"Y": {"Vzz_1e21_V_per_m2": -3.64, "asymmetry": 0.94}, "Pt": {"Vzz_1e21_V_per_m2": 34.1, "asymmetry": 0.46, "Vzz_axis": "along c"}, "Zn": {"Vzz_1e21_V_per_m2": 10.0, "asymmetry": 0.57, "isotope": "67Zn", "quadrupole_coupling_size_MHz": 29.5, "highest_NQR_line_MHz": 8.37}}}, "structure": {"cell": {"a": 4.349, "b": 5.686, "c": 8.299}, "sites": [["Y", "4i", 0, 0, 0.3014], ["Pt", "4g", 0, 0.2606, 0], ["Zn", "2b", 0, 0.5, 0.5]], "relaxed_in": "r²SCAN", "starting_structure": "a calculated one from the Alexandria database"}, "ground_state": {"method": "r²SCAN", "program": "dft", "energy_above_hull_meV_per_atom": 49, "magnetic_order": "none"}, "notes_on_the_results": {"notes": ["By Löwdin's projections in the DFT code, Pt's d orbitals hold 9.07 electrons, and dxy + dx²−y² − (dxz + dyz)/2 − dz² is −0.03, with z along the axis of Vzz. These counts move charge from anions to cations, so they compare only between sites with like neighbours, and to about 0.03 electron. A positive imbalance makes Vzz more positive, but uneven p orbitals, which aren't counted, often outweigh it.", "The gradient at Pt is what is left of large parts that cancel.", "At Y and Zn, a coarser mesh of k-points may change the gradient by up to a quarter, or by 0.04 × 10²¹ V/m² where it is small.", "Where the asymmetry is near 1, Vzz's sign and axis say little."]}, "run_times": {"this_property": ["r²SCAN single point with electric field gradients (5 atoms, 4,000 k-points): 42 s on 4 vCPUs (Intel Xeon).", "r²SCAN single point with electric field gradients on a coarser k-mesh as a check (5 atoms, 1,944 k-points): 36 s on 4 vCPUs (Intel Xeon).", "r²SCAN single point (5 atoms, 864 k-points): 22 s on 4 vCPUs (AMD EPYC).", "Together these used 6.7 vCPU-minutes."]}}